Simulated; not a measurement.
{"formula": "LaPt2Ga", "space_group": "P6_3/mmc", "property": "plasma frequency and Fermi velocity", "method": {"name": "r²SCAN", "program": "The DFT code and BoltzTraP2 26.3.1", "known_error": "In our tests on 28 metals, its plasma frequencies missed the measured ones by 13% in the median and were mostly too high, most of all in the magnets Fe and FeSn, at 1.7 and 2.6 times the measured."}, "notes": ["BoltzTraP2 interpolated the bands from 1610 irreducible k-points. The sums over the Fermi surface are at 300 K, without spin–orbit coupling. The plasma frequency is Drude's, unscreened. All electrons are taken to have one mean free path λ, which isn't calculated. Correlations that make electrons heavier are left out."], "caution": "The crystal's structure or ground state is in some doubt; see the notes after the results.", "values": {"plasma_frequency_eV": 4.92, "rms_fermi_velocity_1e5_m_per_s": 6.57, "resistivity_times_mean_free_path_1e-16_ohm_m2": 14.4, "lowest_plasma_frequency_eV": 4.11, "highest_plasma_frequency_eV": 5.28, "resistivity_times_mean_free_path_along_best_axis_1e-16_ohm_m2": 12.9, "resistivity_times_mean_free_path_along_worst_axis_1e-16_ohm_m2": 18.7}, "structure": {"cell": {"a": 4.394, "c": 9.935}, "sites": [["La", "2c", "1/3", "2/3", 0.25], ["Pt", "4f", "1/3", "2/3", 0.5661], ["Ga", "2a", 0, 0, 0]], "relaxed_in": "r²SCAN", "starting_structure": "a calculated one from the Alexandria database"}, "ground_state": {"method": "r²SCAN", "program": "dft", "energy_above_hull_meV_per_atom": 47, "magnetic_order": "none"}, "notes_on_the_results": {"notes": ["The plasma frequency is 5.28 eV in the ab plane and 4.11 along c, with a root mean square of 4.92. On their own k-mesh, these sums have 0.45 states per eV and atom at the Fermi level.", "The resistivity times λ is 12.9 × 10⁻¹⁶ Ω m² in the ab plane and 18.7 along c, with a harmonic mean of 14.4.", "The remaining notes are on the crystal's structure and ground state.", "The crystal lies 47 meV per atom above another structure of this formula, one from Alexandria in space group Pnma."]}, "run_times": {"this_property": ["r²SCAN single point with band energies, 2 runs (8 atoms, 324 k-points): 10 s (bands at 48 k-points) and 13 s (bands at 108 k-points) on 4 vCPUs (AMD EPYC).", "r²SCAN single point with band energies, 8 runs (8 atoms, 324 k-points): from 7 s (bands at 320 k-points) to 27 s (bands at 805 k-points) on 16 vCPUs, summing to 2.0 min.", "BoltzTraP2, band interpolation and Boltzmann transport, 5 runs (8 atoms, 5 bands): from 6 s (108 irreducible k-points) to 24 s (1,610 irreducible k-points) on 4 vCPUs (AMD EPYC), summing to 52 s.", "Together these used 36 vCPU-minutes."]}}